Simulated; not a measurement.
{"film": "amorphous In–Ga–Zn oxide (In:Ga:Zn = 2:1:3)", "defect": "one H in an oxygen vacancy", "method": "Plane-wave PAW DFT in VASP 6.6.1, with the potentials In_d, Ga_d_GW, Zn, O and H, at 450 eV, in a periodic amorphous cell of about 72 metal atoms, made self-consistent at the one k-point (¼, ¼, ¼). Each run begins with a rough one in PBEsol, which in a charged cell gives a BRMIX warning, as it starts from neutral atoms. Every run is a single point at a structure that r²SCAN relaxed in our DFT code, in a cell that a learned potential had quenched. A defect's structure is a minimum from a search about one site. It needn't be the lowest there, nor its charge the stable one. The cell has one defect for about 100 O, and a uniform background cancels any charge. Its O are matched to the perfect film's by the least movement, which also names any vacant site, and a distance from the defect is from the nearest of that site and its H. r²SCAN and LAK are meta-GGAs, and HSE06 is a screened hybrid. A shift is a core electron's binding energy, as XPS sees it, less its element's mean in the perfect cell. An initial-state shift has no hole, and is that of the depth of r²SCAN's 1s level, for the metals too. A shift with the hole comes from the cost in total energy of taking an electron from one atom's O 1s, In 3d, Ga 2p or Zn 2p shell and out of the cell, while the valence electrons relax, without spin, and the atoms and the other core electrons are held. That cost less the 1s level's depth is set against its mean over eight O, or two atoms of that metal, drawn at random from the perfect cell, and the difference is added to the initial-state shift. A defect's cell is aligned with the perfect one on the levels of the half of the atoms that lie furthest from the defect. The atoms described are any hydroxyl's O, the nearest metal to any H on metal and, where electrons are trapped, the nearby metal or pair of metals whose spheres gain most s electrons in r²SCAN. Beside an H, those must also match the metals that hold the electrons in our DFT code. If that leaves no O or no metal, the most changed one is added, which is that within 4 Å whose 1s level the defect moves most, up or down. In, Ga and Zn count as bonded to O within 2.65, 2.35 and 2.5 Å, and to H within 2.45, 2.2 and 2.25, and H to O within 1.3.", "film's_making": "The film is modelled by 7 cubic, periodic and stoichiometric cells of 162 atoms, with no surface and no hydrogen of their own. A learned potential cooled each from a melt, at 10 K/ps from 1,900 to 700 K, at no pressure. 3 more of this film's cells were dropped for beginning to crystallise. r²SCAN relaxed the cells to zero pressure, though a cube keeps a shear stress of about 1 GPa, and aged them: it put a vacancy (neutral, and +2) or a proton at each O, or a hydride beside each metal atom, relaxed, undid that and relaxed again, and kept any form that was over 0.04 eV lower with no O–O or metal–metal bond. A wider search can still find lower ones. A sputtered or ALD film isn't made so, and its structure may differ.", "known_errors": "An initial-state shift can have the wrong sign beside a defect: in our first 450 or so defects, r²SCAN's hole added 0.4 to 1.0 eV at a hydroxyl, and took 0.3 to 1.0 eV from a metal with trapped electrons, 0.2 ± 0.1 from a hydride's metal and 0.1 ± 0.2 from an O beside a vacancy. Beside a charged defect that was alone, with no free carriers, the shifts would be roughly 0.2 eV higher for each positive charge and lower for each negative one, which can be 100% of them, and that isn't added. The few drawn atoms leave the zero of the shifts with a hole unsure by about 0.04 eV, or 8% of a shift of 0.5 eV. In five defects' cells, a cutoff of 600 eV or four k-points moved r²SCAN's shifts by at most 0.01 eV, or 2% of their mean size. Between gases, such shifts were within about 5% of those of PySCF with all electrons, though each metal had only two or three gases. No larger cell was tried, and no second code has repeated a film.", "lab_check": "Against hydroxyls' measured O 1s shifts in eight crystalline hydroxides and oxyhydroxides, r²SCAN's were 14% (0.16 eV) off on average, mostly too small, which passes our bar of 25%. LAK's and HSE06's were 12% off. In amorphous InGaZnO₄, ZnGa₂O₄ and ZnAl₂O₄, seven separations of O 1s from a metal's line, less the same in that metal's own oxide, were 92% (0.23 eV) off in r²SCAN, which misses that bar, though the sources themselves scatter by 0.1 to 0.3 eV. The shifts of metal–metal bonds in GaSe and InSe had the right sign and were 33% too small, but are too few for a test. No shift at a vacancy or a hydride was checked.", "series": "XPS shifts: single H atoms in oxygen vacancies in amorphous In–Ga–Zn oxide (In:Ga:Zn = 2:1:3)", "cell": {"name": "cell 5, site 154", "atoms_with_no_defect": "In24 Ga12 Zn36 O90", "side_Å": 12.71, "film's_density_g/cm³": 6.06}, "charge": "+1", "hydrogen_is": "H on metal", "metals_about_the_vacant_site_in_the_perfect_film": "In3Zn", "atoms_within_4_Å_of_the_defect_or_described_below,_by_their_numbers_in_this_cell,_xyz_in_Å": "the vacant site: 0.16 0.29 -0.35; H 161: 0.00 0.00 0.00; In 1: 1.78 -0.02 0.81; In 4: -1.67 -0.49 -0.93; O 141: -1.78 1.72 -0.76; Zn 52: -0.85 2.07 1.01; In 9: 1.30 0.74 -2.64; O 137: 2.63 0.88 -0.94; O 89: -0.53 -0.27 -2.81; O 96: 1.12 2.08 1.32; O 142: 0.73 -1.45 2.08; O 81: -0.75 -2.56 -0.71; Zn 58: -0.93 -2.30 1.23; Zn 45: 1.14 -2.64 -1.29; O 112: 2.57 -1.86 -0.07; O 110: -2.71 -1.44 0.81; O 77: -2.20 1.26 2.18; O 154: 0.34 2.68 -2.75; O 155: 1.82 -1.68 -2.86; Ga 27: -1.49 2.90 -2.33; Zn 56: 1.56 3.71 0.54; Zn 65: 1.93 -3.00 1.48; Zn 40: 3.85 -0.71 -1.35", "atoms": [{"line": "O 1s of atom 141", "is": "the most changed O within 4 Å", "neighbours_(and_how_many_O_each_metal_has)": "Ga at 1.99 Å (5 O), Zn at 2.03 Å (4 O), Zn at 2.03 Å (4 O), In at 2.22 Å (5 O)", "from_the_defect_Å": 2.44, "in_the_perfect_film": "Ga at 1.93 Å (5 O), Zn at 1.96 Å (4 O), Zn at 2.07 Å (5 O), In at 2.30 Å (6 O)", "moved_from_there_Å": 0.21, "initial-state_shift_in_r²SCAN_eV": 0.25, "of_which_the_change_from_the_perfect_film_eV": 0.44, "shift_with_the_hole_eV": {"r²SCAN": 0.03, "LAK": 0.02, "HSE06": 0.02}}, {"line": "In 3d of atom 1", "is": "the nearest metal to an H on metal", "neighbours": "O at 2.14, 2.18, 2.18, 2.19 and 2.25 Å; H at 1.95 Å; nearest metal Zn at 3.06 Å", "from_the_defect_Å": 1.95, "in_the_perfect_film": "O at 2.10, 2.17, 2.18, 2.20, 2.21 and 2.25 Å; nearest metal Zn at 3.05 Å", "moved_from_there_Å": 0.1, "initial-state_shift_in_r²SCAN_eV": 0.29, "of_which_the_change_from_the_perfect_film_eV": 0.52, "shift_with_the_hole_eV": {"r²SCAN": 0.09, "LAK": 0.1, "HSE06": 0.11}}], "other_atoms_within_4_Å": {"columns": "the atom (and its neighbours), its distance from the defect in Å, its initial-state shift in r²SCAN, and the change in that from the perfect film, in eV", "rows": ["In 4 (5 O and 1 H, was 6 O) 1.98 0.36 0.23", "Zn 52 (4 O, was 5 O) 2.45 0.19 0.27", "In 9 (5 O, was 6 O) 2.59 0.43 0.33", "O 137 (In3Zn) 2.61 0.42 0.41", "O 89 (In2Zn2) 2.61 0.09 0.34", "O 96 (InZn3) 2.63 0.85 0.38", "O 142 (In2Zn2) 2.64 0.67 0.10", "O 81 (InZn3) 2.76 0.23 0.09", "Zn 58 (4 O) 2.77 0.29 0.03", "Zn 45 (4 O) 3.15 -0.06 0.13", "O 112 (InZn3) 3.17 -0.01 0.13", "O 110 (In2Zn2) 3.18 0.06 0.06", "O 77 (Zn4) 3.35 0.01 0.06", "O 154 (InGa2) 3.38 0.31 0.21", "O 155 (In2Zn2) 3.60 -0.20 0.22", "Ga 27 (5 O) 3.66 0.06 0.17", "Zn 56 (3 O) 3.80 1.05 0.05", "Zn 65 (4 O) 3.86 -0.14 0.04", "Zn 40 (4 O) 3.95 0.17 0.09"]}, "initial-state_shifts_in_r²SCAN_of_the_cell's_89_O": {"mean_change_from_the_perfect_film_of_the_11_within_4_Å_eV": 0.22, "greatest_eV": {"here": 0.85, "at_the_same_sites_in_the_perfect_film": 0.69}, "number_over_+0.8_eV": {"here": 1, "at_the_same_sites_in_the_perfect_film": 0}}, "rough_addition_to_the_shifts_beside_the_defect_if_it_were_alone,_with_no_background_or_free_carriers,_as_a_point_charge_in_the_film's_calculated_static_permittivity_eV": 0.18, "mean_seconds_for_one_hole_on_16_vCPUs,_with_the_last_two_starting_from_r²SCAN's_orbitals": {"the start in PBEsol": 197, "r²SCAN": 297, "LAK": 362, "HSE06": 2118}, "run_times": ["r²SCAN ground state, with core levels and field gradients, in VASP, 2 runs (162 atoms): 600 to 673 s each on 16 vCPUs (AMD EPYC, Intel Xeon).", "single points with a core hole in r²SCAN, then LAK, then HSE06, in VASP, 2 runs (162 atoms): 2,931 to 3,018 s each on 16 vCPUs (AMD EPYC).", "LAK ground state, with core levels and field gradients, in VASP (162 atoms): 517 s on 16 vCPUs (Intel Xeon).", "HSE06 ground state, with core levels and field gradients, in VASP (162 atoms): 5,667 s on 16 vCPUs (Intel Xeon)."]}